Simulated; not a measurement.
{"subject": "A step of wet etching: the Si–N bond of Si(NH₂)₃–NH₂, attacked in water by H₃PO₄, with 6 further water molecules", "context": "The cluster is a free molecule that stands for one site of silicon nitride, with no lattice to hold it. The etchant is met in hot phosphoric acid. Clusters and etchants are crossed systematically, so this needn't be a workable etch, and one step's rate isn't a film's etch rate.", "cluster_smiles": "N[Si:1](N)(N)[NH2:2]", "etchant_smiles": "[OH:3]P(O)(O)=O", "numbered_atoms": "1 is the centre, 2 leaves it, and 3 or an atom like it attacks. Protons on N, O, S and halogens are free to move, so the names are of the starting forms.", "total_charge": 0, "method": {"search": "A learned potential (OrbMol-v2), with a correction for the solvent that we fitted to DFT, searched at random for the complexes, intermediates and saddles, with protons passing directly or by way of the other molecules. It kept only paths on which the named etchant breaks the named bond, though a water may bind the centre too, and which leave the cluster's other bonds whole. So an attack by another of the molecules, on another bond or on a capping group may be faster. Most of that search ran on a quicker network that we taught to copy the potential, which then refined the lowest. All structures are closed shells, so no path by way of radicals, or of the solid's own electrons and holes, was searched.", "structures_and_vibrations": "B3LYP-D4 in PySCF, in a C-PCM continuum of water with SMD's radii (but at least 2 Å for metals), then converged the lowest candidates, followed each saddle downhill to both its ends by relaxations in short steps, and gave the vibrations, by differences of its forces. Its basis is def2-SVP on H to F, and def2-TZVP on heavier atoms without the main groups' f functions, with diffuse functions on N, chalcogens and halogens. Every structure, vibration and energy here is from DFT or beyond. ", "energies": "Final energies are single points by PySCF, in the def2-TZVPD basis with density fitting, in SMD's continuum of water at 25 °C, with SMD18's radii for Br and I and at least 2 Å for each metal. Elements past Kr have def2's scalar-relativistic core potentials, and there is no other relativity, no spin–orbit coupling and no counterpoise correction. The second continuum is C-PCM, with 1.2 times the van der Waals radii (1.32 Å for H, and at least 2.4 Å for metals) and no surface tensions. The values in a vacuum are on the same structures. There most ions with two or more negative charges don't bind their last electrons, which only the basis holds in. CCSD(T) is a composite estimate of its basis limit in a vacuum, with ωB97M-V's solvation energy added: Hartree–Fock in quadruple zeta, MP2's correlation extrapolated from triple and quadruple zeta (both by PySCF), and Psi4's DLPNO-CCSD(T) less its local MP2 in triple zeta, with its normal cut-offs, but for a tight one on pairs and looser ones on triples. The bases are jun-cc-pV(n+d)Z for H, B to F and Al to Cl, cc-pwCVnZ for the d block, and aug-cc-pwCVnZ less its highest diffuse shell for the heavier p block, with core potentials from Cu on. The d block's outer cores and the heavier p block's d shells are correlated, and other cores are frozen. On 14 small reactions of ours, the local approximation was 0.014 eV (0.6% of their mean size) from canonical CCSD(T) on average, and at most 0.04 eV (3%), and bound every complex a little too weakly.", "charges_and_bond_orders": "Charges, Wiberg's bond orders (both in intrinsic atomic orbitals) and frontier levels are ωB97M-V's in SMD. Atoms are numbered by their lines in that point's own structure, and angles are in degrees.", "free_energies": "A free energy adds to each method's energy the zero-point and thermal terms of a rigid rotor and harmonic oscillator, with Grimme's free-rotor entropy for soft modes, at 1 mol/L. Each state is the lowest arrangement that was found for it, with no symmetry number or entropy of conformers, so values are for one bond. Changes of conformer and of hydrogen bonds, the moves of protons away from an intermediate's centre or within the reactants' and products' complexes, and a metal's uptake of water are all taken to be fast.", "barriers_and_rates": "The barrier is the largest rise in free energy along the path, from the separate reactants, their complex, or any intermediate that is reached before that rise's top. B3LYP-D4, with estimated thermal terms, judges which minima off the path are so reached. But where such a minimum seemed deep enough to raise the barrier, and its way in lay within about 30 kJ/mol of that top, ωB97M-V at 25 °C settles it for all methods. Every method's barrier is along the path that is lowest by ωB97M-V, which needn't be its own lowest. Rates are Eyring's, with no tunnelling or recrossing. The continuum is that of pure water at 25 °C at every temperature, which is a rough stand-in for a hot or concentrated bath, and its own entropy is counted in the energy. Bringing molecules together costs a gas's entropy here, so a barrier from the separate reactants probably grows too fast with temperature, by roughly 15 kJ/mol in 100 K, and these rates give no reliable activation energy."}, "known_errors": "These calculations missed their check against measurements, in every method. On 31 measured rates of molecules in water, ωB97M-V's barriers are 13 kJ/mol (17%) off on average, which is over a hundredfold in rate. It orders 49 of 53 clearly different pairs of molecules' rates rightly, but its differences are about as far off as the measured ones are large. Against 19 etch rates of Si, Ge and their compounds, each taken as one site's barrier, it's 27 kJ/mol (30%) off, and orders only 16 of 21 clear pairs rightly, so it doesn't predict selectivities. Its 22 activation energies are 30 kJ/mol (51%) too low on average. No molecule tested an oxidation, fluoride's attack on Si, or any bond of Si or Ge but Si–O, and nothing tested HfO₂, ZrO₂, a low-k film or any III–V compound but AlN. For Si–N bonds, ωB97M-V's barriers are 38 kJ/mol (40%) too low on average against six etch rates of silicon nitride, and they wrongly make it faster than silica in dilute HF. In our own tests, three new searches in place of the one, with an earlier and less thorough way of following them up, moved 102 barriers by 4 kJ/mol (6%) on average, 13 of them by over 10, and by at most 26. Converging and vibrating the structures again in a triple-zeta basis on every atom moved 21 smaller cases' barriers by 1.2 kJ/mol (1.4%) on average, and by at most 4. The forces leave out the grid's response. Adding it, on a finer grid, moved 34 structures' free energies by 0.3 kJ/mol on average (0.4% of a typical barrier), and by at most 3.", "separate_reactants": {"about": "The zero of every level is the cluster alone at 1 mol/L, and the etchant together with its waters at 1 mol/L, each in the continuum.", "cluster": {"centre": "Si2", "centre's_charge": 1.73, "centre's_neighbours": [{"atoms": "Si2–N5", "group": "NH₂, which leaves", "length_ang": 1.724, "bond_order": 0.8, "charge": -1.06, "hydrogen_bonds_accepted": 0}, {"atoms": "Si2–N1", "group": "NH₂", "length_ang": 1.724, "bond_order": 0.8, "charge": -1.06, "hydrogen_bonds_accepted": 0, "angle_from_the_leaving_atom": 103}, {"atoms": "Si2–N3", "group": "NH₂", "length_ang": 1.724, "bond_order": 0.8, "charge": -1.06, "hydrogen_bonds_accepted": 0, "angle_from_the_leaving_atom": 103}, {"atoms": "Si2–N4", "group": "NH₂", "length_ang": 1.724, "bond_order": 0.8, "charge": -1.06, "hydrogen_bonds_accepted": 0, "angle_from_the_leaving_atom": 123}], "highest_filled_eV": -9.204, "lowest_empty_eV": 0.841}, "etchant_with_its_waters": {"molecules": "H₃PO₄ + 6 H₂O", "highest_filled_eV": -11.023}}, "mechanism": "associative: the centre takes a new group, and the bond breaks afterwards", "lowest_path_found": [{"point": "the reactants' complex", "molecules": "SiH₉N₄⁺ + H₂PO₄⁻ + 6 H₂O", "free_energy_at_25_C_kJ_per_mol": {"ωB97M-V": -19.3, "PBE0-D3(BJ)": -27.8, "r²SCAN-D4": -26.5, "LC-ωPBE-D3(BJ)": -23.6, "ωB97M-V in C-PCM": -5.9}, "energy_without_thermal_terms_by_ωB97M-V_kJ_per_mol": -90.6, "centre": "Si2", "centre's_charge": 1.77, "centre's_neighbours": [{"atoms": "Si2–N5", "group": "NH₂, which leaves", "length_ang": 1.686, "bond_order": 0.9, "charge": -1.04, "hydrogen_bonds_accepted": 0}, {"atoms": "Si2–N1", "group": "NH₂", "length_ang": 1.719, "bond_order": 0.79, "charge": -1.02, "hydrogen_bonds_accepted": 1, "angle_from_the_leaving_atom": 108}, {"atoms": "Si2–N3", "group": "NH₂", "length_ang": 1.699, "bond_order": 0.86, "charge": -1.05, "hydrogen_bonds_accepted": 0, "angle_from_the_leaving_atom": 109}, {"atoms": "Si2–N4", "group": "NH₃", "length_ang": 1.831, "bond_order": 0.56, "charge": -0.81, "hydrogen_bonds_accepted": 0, "angle_from_the_leaving_atom": 115}]}, {"point": "saddle 1", "what": "Between the two ends of its descents, Si2–O9 forms and H25 moves from O6 to N1.", "unstable_mode_per_cm": "81i", "that_mode_mostly_changes": ["Si2–O9"], "free_energy_at_25_C_kJ_per_mol": {"ωB97M-V": 1.4, "PBE0-D3(BJ)": -1.7, "r²SCAN-D4": -1.9, "LC-ωPBE-D3(BJ)": -4.7, "ωB97M-V in C-PCM": 26.4}, "energy_without_thermal_terms_by_ωB97M-V_kJ_per_mol": -57.1, "centre": "Si2", "centre's_charge": 1.75, "centre's_neighbours": [{"atoms": "Si2–N5", "group": "NH₃, which leaves", "length_ang": 1.879, "bond_order": 0.53, "charge": -0.78, "hydrogen_bonds_accepted": 0}, {"atoms": "Si2–N1", "group": "NH₂", "length_ang": 1.739, "bond_order": 0.74, "charge": -0.99, "hydrogen_bonds_accepted": 1, "angle_from_the_leaving_atom": 102}, {"atoms": "Si2–N3", "group": "NH₂", "length_ang": 1.724, "bond_order": 0.8, "charge": -1.0, "hydrogen_bonds_accepted": 1, "angle_from_the_leaving_atom": 97}, {"atoms": "Si2–N4", "group": "NH₂", "length_ang": 1.688, "bond_order": 0.9, "charge": -1.03, "hydrogen_bonds_accepted": 0, "angle_from_the_leaving_atom": 98}, {"atoms": "Si2–O9", "group": "O(P)", "length_ang": 2.491, "bond_order": 0.15, "charge": -1.03, "hydrogen_bonds_accepted": 1, "angle_from_the_leaving_atom": 172}], "other_changing_bonds": [{"atoms": "N1–H25", "length_ang": 1.617, "bond_order": 0.18}, {"atoms": "O6–H25", "length_ang": 1.033, "bond_order": 0.65}]}, {"point": "intermediate 1", "what": "an adduct", "molecules": "SiH₁₁PN₄O₄ + 6 H₂O", "free_energy_at_25_C_kJ_per_mol": {"ωB97M-V": -83.2, "PBE0-D3(BJ)": -89.0, "r²SCAN-D4": -90.1, "LC-ωPBE-D3(BJ)": -91.7, "ωB97M-V in C-PCM": -66.1}, "energy_without_thermal_terms_by_ωB97M-V_kJ_per_mol": -174.8, "centre": "Si2", "centre's_charge": 1.74, "centre's_neighbours": [{"atoms": "Si2–N5", "group": "NH₃, which leaves", "length_ang": 1.932, "bond_order": 0.48, "charge": -0.77, "hydrogen_bonds_accepted": 0}, {"atoms": "Si2–N1", "group": "NH₂", "length_ang": 1.737, "bond_order": 0.79, "charge": -1.0, "hydrogen_bonds_accepted": 1, "angle_from_the_leaving_atom": 91}, {"atoms": "Si2–N3", "group": "NH₂", "length_ang": 1.73, "bond_order": 0.8, "charge": -1.01, "hydrogen_bonds_accepted": 1, "angle_from_the_leaving_atom": 92}, {"atoms": "Si2–N4", "group": "NH₃", "length_ang": 1.979, "bond_order": 0.44, "charge": -0.76, "hydrogen_bonds_accepted": 0, "angle_from_the_leaving_atom": 176}, {"atoms": "Si2–O10", "group": "O(P)", "length_ang": 1.676, "bond_order": 0.63, "charge": -0.99, "hydrogen_bonds_accepted": 0, "angle_from_the_leaving_atom": 88}], "imaginary_modes_counted_as_real_per_cm": ["11i"]}, {"point": "saddle 2", "what": "Between the two ends of its descents, Si2–N5 breaks.", "unstable_mode_per_cm": "68i", "that_mode_mostly_changes": ["Si2–N5"], "free_energy_at_25_C_kJ_per_mol": {"ωB97M-V": -42.5, "PBE0-D3(BJ)": -42.2, "r²SCAN-D4": -43.1, "LC-ωPBE-D3(BJ)": -43.7, "ωB97M-V in C-PCM": -29.9}, "energy_without_thermal_terms_by_ωB97M-V_kJ_per_mol": -110.4, "centre": "Si2", "centre's_charge": 1.82, "centre's_neighbours": [{"atoms": "Si2–N5", "group": "NH₃, which leaves", "length_ang": 2.997, "bond_order": 0.07, "charge": -0.87, "hydrogen_bonds_accepted": 0}, {"atoms": "Si2–N1", "group": "NH₂", "length_ang": 1.711, "bond_order": 0.8, "charge": -1.01, "hydrogen_bonds_accepted": 1, "angle_from_the_leaving_atom": 77}, {"atoms": "Si2–N3", "group": "NH₂", "length_ang": 1.681, "bond_order": 0.89, "charge": -1.04, "hydrogen_bonds_accepted": 0, "angle_from_the_leaving_atom": 75}, {"atoms": "Si2–N4", "group": "NH₃", "length_ang": 1.821, "bond_order": 0.56, "charge": -0.8, "hydrogen_bonds_accepted": 0, "angle_from_the_leaving_atom": 74}, {"atoms": "Si2–O10", "group": "O(P)", "length_ang": 1.647, "bond_order": 0.71, "charge": -0.98, "hydrogen_bonds_accepted": 0, "angle_from_the_leaving_atom": 176}]}, {"point": "the products' complex", "molecules": "SiH₁₀PN₃O₅ + NH₃ + 5 H₂O", "free_energy_at_25_C_kJ_per_mol": {"ωB97M-V": -108.9, "PBE0-D3(BJ)": -106.0, "r²SCAN-D4": -111.7, "LC-ωPBE-D3(BJ)": -111.5, "ωB97M-V in C-PCM": -89.9}, "energy_without_thermal_terms_by_ωB97M-V_kJ_per_mol": -197.2, "centre": "Si2", "centre's_charge": 1.79, "centre's_neighbours": [{"atoms": "Si2–N5", "group": "NH₃, which leaves", "length_ang": 3.93, "bond_order": 0, "charge": -0.84, "hydrogen_bonds_accepted": 1}, {"atoms": "Si2–N1", "group": "NH₂", "length_ang": 1.706, "bond_order": 0.85, "charge": -1.03, "hydrogen_bonds_accepted": 0}, {"atoms": "Si2–N3", "group": "NH₃", "length_ang": 1.936, "bond_order": 0.48, "charge": -0.78, "hydrogen_bonds_accepted": 0}, {"atoms": "Si2–N4", "group": "NH₃", "length_ang": 1.946, "bond_order": 0.46, "charge": -0.76, "hydrogen_bonds_accepted": 0}, {"atoms": "Si2–O6", "group": "O(P)", "length_ang": 1.683, "bond_order": 0.61, "charge": -0.99, "hydrogen_bonds_accepted": 0}, {"atoms": "Si2–O15", "group": "OH", "length_ang": 1.668, "bond_order": 0.72, "charge": -0.91, "hydrogen_bonds_accepted": 0}]}], "barrier": {"at_25_C_kJ_per_mol": {"ωB97M-V": 40.7, "PBE0-D3(BJ)": 46.9, "r²SCAN-D4": 47.0, "LC-ωPBE-D3(BJ)": 48.0, "ωB97M-V in C-PCM": 36.1}, "range_over_the_methods_kJ_per_mol": 11.9, "that_range_as_percent_of_ωB97M-V's_barrier": 29, "by_ωB97M-V_it_runs": "from intermediate 1 to saddle 2", "its_parts_by_ωB97M-V_kJ_per_mol": {"energy_in_a_vacuum": 37.3, "the_continuum": 27.1, "zero_point_energy": -18.2, "thermal_enthalpy": 5.5, "minus_T_times_entropy": -11.1}, "the_same_rise_by_the_structures'_B3LYP-D4_kJ_per_mol": 36.0}, "rates": [{"celsius": 25, "barrier_by_ωB97M-V_kJ_per_mol": 40.7, "log10_of_the_rate_per_second_with_1_mol_per_L_of_etchant": {"ωB97M-V": 5.7, "PBE0-D3(BJ)": 4.6, "r²SCAN-D4": 4.6, "LC-ωPBE-D3(BJ)": 4.4, "ωB97M-V in C-PCM": 6.5}}, {"celsius": 80, "barrier_by_ωB97M-V_kJ_per_mol": 38.9, "log10_of_the_rate_per_second_with_1_mol_per_L_of_etchant": {"ωB97M-V": 7.1, "PBE0-D3(BJ)": 6.2, "r²SCAN-D4": 6.2, "LC-ωPBE-D3(BJ)": 6.0, "ωB97M-V in C-PCM": 7.7}}, {"celsius": 160, "barrier_by_ωB97M-V_kJ_per_mol": 36.3, "log10_of_the_rate_per_second_with_1_mol_per_L_of_etchant": {"ωB97M-V": 8.6, "PBE0-D3(BJ)": 7.8, "r²SCAN-D4": 7.8, "LC-ωPBE-D3(BJ)": 7.7, "ωB97M-V in C-PCM": 7.1}}], "other_minima": [{"point": "intermediate 2", "what": "an adduct", "molecules": "SiH₁₁PN₄O₄ + 6 H₂O", "free_energy_at_25_C_kJ_per_mol": {"ωB97M-V": -70.7, "PBE0-D3(BJ)": -75.7, "r²SCAN-D4": -80.4, "LC-ωPBE-D3(BJ)": -80.7, "ωB97M-V in C-PCM": -43.7}, "energy_without_thermal_terms_by_ωB97M-V_kJ_per_mol": -165.4, "centre": "Si2", "centre's_charge": 1.76, "centre's_neighbours": [{"atoms": "Si2–N5", "group": "NH₃, which leaves", "length_ang": 1.85, "bond_order": 0.56, "charge": -0.8, "hydrogen_bonds_accepted": 0}, {"atoms": "Si2–N1", "group": "NH₃", "length_ang": 1.958, "bond_order": 0.47, "charge": -0.77, "hydrogen_bonds_accepted": 0, "angle_from_the_leaving_atom": 88}, {"atoms": "Si2–N3", "group": "NH₂", "length_ang": 1.694, "bond_order": 0.91, "charge": -1.02, "hydrogen_bonds_accepted": 0, "angle_from_the_leaving_atom": 119}, {"atoms": "Si2–N4", "group": "NH₃", "length_ang": 1.933, "bond_order": 0.48, "charge": -0.77, "hydrogen_bonds_accepted": 0, "angle_from_the_leaving_atom": 91}, {"atoms": "Si2–O10", "group": "O(P)", "length_ang": 1.64, "bond_order": 0.71, "charge": -1.0, "hydrogen_bonds_accepted": 0, "angle_from_the_leaving_atom": 114}]}], "ways_into_side_wells": [{"from": "intermediate 1", "to": "intermediate 2", "point": "saddle 3", "what": "Between the two ends of its descents, H26 moves from O6 to O13 and H33 moves from O13 to N1.", "unstable_mode_per_cm": "903i", "that_mode_mostly_changes": ["N1–H33", "O13–H33"], "free_energy_at_25_C_kJ_per_mol": {"ωB97M-V": -54.1, "PBE0-D3(BJ)": -66.7, "r²SCAN-D4": -74.6, "LC-ωPBE-D3(BJ)": -67.7, "ωB97M-V in C-PCM": -25.3}, "energy_without_thermal_terms_by_ωB97M-V_kJ_per_mol": -139.5, "centre": "Si2", "centre's_charge": 1.75, "centre's_neighbours": [{"atoms": "Si2–N5", "group": "NH₃, which leaves", "length_ang": 1.942, "bond_order": 0.47, "charge": -0.77, "hydrogen_bonds_accepted": 0}, {"atoms": "Si2–N1", "group": "NH₂", "length_ang": 1.791, "bond_order": 0.67, "charge": -0.92, "hydrogen_bonds_accepted": 1, "angle_from_the_leaving_atom": 91}, {"atoms": "Si2–N3", "group": "NH₂", "length_ang": 1.717, "bond_order": 0.84, "charge": -1.01, "hydrogen_bonds_accepted": 1, "angle_from_the_leaving_atom": 92}, {"atoms": "Si2–N4", "group": "NH₃", "length_ang": 1.959, "bond_order": 0.46, "charge": -0.77, "hydrogen_bonds_accepted": 0, "angle_from_the_leaving_atom": 177}, {"atoms": "Si2–O10", "group": "O(P)", "length_ang": 1.643, "bond_order": 0.68, "charge": -1.0, "hydrogen_bonds_accepted": 0, "angle_from_the_leaving_atom": 88}], "other_changing_bonds": [{"atoms": "N1–H33", "length_ang": 1.37, "bond_order": 0.36}, {"atoms": "O6–H26", "length_ang": 1.348, "bond_order": 0.31}, {"atoms": "O13–H26", "length_ang": 1.104, "bond_order": 0.54}, {"atoms": "O13–H33", "length_ang": 1.161, "bond_order": 0.48}]}], "net_reaction": {"about": "That bond's reaction with the neutral reagent, between separate molecules in the continuum with no explicit water, each at 1 mol/L but for water, which is pure. The form of N[Si](N)(N)OP(=O)(O)O that is used has NH₃(Si) and O(P) in place of the named form's NH₂(Si) and OH(P), since none was found that is clearly lower by ωB97M-V. Against eight measured equilibria, ωB97M-V's net reactions are 28 kJ/mol (109%) too favourable for the four in which HF replaces a borate's OH, and 6 (47%) off on average for the rest.", "smiles": "N[Si](N)(N)N + O=P(O)(O)O >> N + N[Si](N)(N)OP(=O)(O)O", "free_energy_at_25_C_kJ_per_mol": {"ωB97M-V": -85.9, "PBE0-D3(BJ)": -88.6, "r²SCAN-D4": -91.3, "LC-ωPBE-D3(BJ)": -91.4, "CCSD(T)": -85.3, "ωB97M-V in C-PCM": -76.3}, "energy_without_thermal_terms_by_ωB97M-V_kJ_per_mol": -102.6}, "other_saddles_or_held_points": {"about": "These are the structures' own B3LYP-D4 energies, with no thermal terms, above the reactants' complex. None is on the paths above.", "list": [{"between": ["the products' complex", "intermediate 2"], "is_a_saddle": true, "energy_kJ_per_mol": -6.3, "changing_bonds_ang": ["Si–N 3.07", "N–H 2.13"]}, {"between": ["intermediate 1", "an adduct"], "is_a_saddle": true, "energy_kJ_per_mol": 1.4, "changing_bonds_ang": ["N–H 1.61", "O–H 1.05", "O–H 1.32", "O–H 1.13"]}, {"between": ["intermediate 1", "an adduct"], "is_a_saddle": true, "energy_kJ_per_mol": 5.2, "changing_bonds_ang": ["N–H 1.41", "O–H 1.07", "O–H 1.13", "O–H 1.41"]}, {"between": ["the reactants' complex", "an adduct"], "is_a_saddle": true, "energy_kJ_per_mol": 31.6, "changing_bonds_ang": ["Si–O 2.27"]}, {"between": ["the reactants' complex", "an adduct"], "is_a_saddle": true, "energy_kJ_per_mol": 41.0, "changing_bonds_ang": ["Si–O 2.41", "O–H 1.03", "O–H 1.54"]}]}, "starts_in_the_search": 8245, "series": ["Si–NH₂, with NH₂ or OH on the centre, in which what changes is the number of OH groups on the centre", "Si–NH₂, with NH₂ or F on the centre, in which what changes is the number of F groups on the centre", "Si–NH₂, with NH₂ or NHSiH₃ on the centre, in which what changes is the number of NHSiH₃ groups on the centre", "Si(NH₂)₃ bound to N, in which what changes is the group that leaves", "Si(NH₂)₃–NH₂ with each etchant"], "structures_ang": {"the separate cluster": ["N -1.198 -1.166 0.421", "Si 0.000 -0.001 -0.001", "N 0.064 1.573 0.702", "N -0.334 0.322 -1.661", "N 1.466 -0.730 0.536", "H -1.166 -1.616 1.333", "H -2.162 -1.032 0.125", "H -0.646 2.262 0.464", "H 0.356 1.682 1.670", "H -0.529 -0.448 -2.296", "H 0.169 1.063 -2.143", "H 2.333 -0.197 0.517", "H 1.647 -1.711 0.332"], "the reactants' complex": ["N 1.868 0.589 0.273", "Si 1.692 0.645 1.981", "N 1.225 2.035 2.840", "N 0.225 -0.427 2.206", "N 3.113 0.044 2.662", "O -0.633 0.378 -1.430", "P -1.933 -0.114 -0.650", "O -3.169 0.445 -1.487", "O -1.891 0.550 0.709", "O -2.030 -1.617 -0.659", "O 2.264 -1.928 -0.891", "O -1.445 3.207 0.670", "O -3.175 3.101 -1.470", "O 0.114 -2.828 0.652", "O -1.481 -3.147 -2.812", "O 0.575 -1.317 -2.996", "H 1.018 0.707 -0.290", "H 2.608 1.174 -0.117", "H 0.302 2.443 2.705", "H 1.912 2.757 3.048", "H 0.314 -1.367 1.754", "H 0.006 -0.579 3.197", "H 3.326 0.123 3.653", "H 3.695 -0.644 2.191", "H -0.213 -0.280 -2.081", "H -3.203 1.450 -1.524", "H -0.630 -0.009 1.753", "H 3.184 -2.231 -0.886", "H 2.256 -1.043 -0.431", "H -0.522 3.353 0.415", "H -1.538 2.221 0.740", "H -2.519 3.269 -0.747", "H -2.772 3.468 -2.272", "H -0.654 -2.458 0.158", "H 0.890 -2.655 0.075", "H -1.785 -2.597 -2.044", "H -2.166 -3.041 -3.489", "H -0.085 -2.049 -3.051", "H 1.255 -1.629 -2.354"], "saddle 1": ["N 1.295 -1.123 -0.862", "Si 0.887 -1.360 0.812", "N -0.800 -1.080 1.029", "N 2.136 -1.111 1.920", "N 0.817 -3.234 0.928", "O 0.872 1.413 -1.478", "P 1.050 2.174 -0.080", "O -0.169 3.197 -0.021", "O 0.920 1.123 1.003", "O 2.302 3.001 -0.077", "O 2.472 5.229 -1.628", "O -2.547 2.041 -0.029", "O -0.334 1.638 3.355", "O -0.684 -4.137 -1.315", "O -1.801 0.827 -2.334", "O -2.098 -1.765 -1.345", "H 2.273 -1.315 -1.089", "H 0.710 -1.646 -1.519", "H -1.265 -1.651 1.737", "H -1.055 -0.104 1.176", "H 2.389 -0.183 2.241", "H 0.423 -3.575 1.814", "H 0.241 -3.645 0.156", "H 1.749 -3.659 0.848", "H 1.057 0.407 -1.326", "H -1.082 2.776 0.018", "H 2.528 -1.861 2.483", "H 1.582 5.611 -1.647", "H 2.382 4.419 -1.065", "H -2.425 1.590 -0.906", "H -3.271 2.673 -0.159", "H -0.622 2.561 3.310", "H 0.128 1.481 2.494", "H -1.279 -3.354 -1.415", "H -1.277 -4.889 -1.167", "H -0.866 1.048 -2.142", "H -1.891 -0.122 -2.084", "H -1.701 -1.510 -0.462", "H -3.045 -1.889 -1.175"], "intermediate 1": ["N -0.980 0.563 -2.557", "Si -1.162 0.075 -0.900", "N -2.510 -0.761 -0.210", "N -2.020 1.811 -0.492", "N -0.218 -1.577 -1.234", "O 1.160 2.642 -0.445", "P 1.193 1.465 0.630", "O 2.499 0.707 0.530", "O 0.859 2.069 1.962", "O 0.039 0.469 0.200", "O 2.603 -0.679 -1.793", "O -0.624 0.735 3.759", "O 1.611 1.688 -2.860", "O 2.669 -1.660 1.839", "O -1.801 -1.427 2.505", "O 0.238 -2.905 1.328", "H -1.590 1.291 -2.928", "H -0.882 -0.169 -3.261", "H -2.665 -1.735 -0.469", "H -3.409 -0.290 -0.132", "H -2.903 1.969 -0.988", "H -2.224 1.900 0.509", "H -0.668 -2.196 -1.914", "H 0.738 -1.388 -1.577", "H -1.404 2.597 -0.727", "H 1.414 2.349 -1.377", "H -0.088 1.242 3.092", "H 3.435 -1.158 -1.916", "H -0.094 -2.119 -0.355", "H 2.796 -1.464 2.780", "H -1.279 1.367 4.090", "H 0.682 1.335 -2.868", "H 2.137 0.884 -2.649", "H 2.670 -0.231 -0.909", "H 2.615 -0.773 1.398", "H -1.402 -0.637 2.941", "H -2.084 -1.116 1.612", "H -0.447 -2.407 1.832", "H 1.092 -2.465 1.552"], "saddle 2": ["N -1.570 -0.452 0.491", "Si -0.291 -0.860 -0.569", "N -0.041 -2.446 -1.066", "N -0.291 0.246 -2.017", "N -2.744 -1.555 -2.144", "O 2.057 0.031 2.472", "P 1.685 0.750 1.108", "O 0.583 1.762 1.298", "O 2.967 1.223 0.494", "O 1.107 -0.443 0.196", "O -1.580 -2.357 2.572", "O 0.114 -0.852 4.023", "O 2.216 0.157 -3.337", "O 0.056 2.962 -1.134", "O 2.734 2.422 -1.889", "O -1.029 1.699 3.524", "H -2.518 -0.467 0.118", "H -2.470 -2.388 2.955", "H -2.597 -1.992 -3.058", "H 0.693 -3.001 -0.633", "H -0.312 1.256 -1.744", "H 0.572 0.127 -2.599", "H -3.191 -2.268 -1.562", "H -3.453 -0.830 -2.291", "H -1.423 0.407 1.025", "H 0.969 2.968 -1.492", "H -1.107 0.057 -2.609", "H -1.643 -1.711 1.817", "H -0.755 -3.012 -1.511", "H -0.508 -1.478 3.560", "H 0.418 -1.306 4.823", "H 2.215 0.332 -4.290", "H 2.497 1.008 -2.918", "H 3.475 3.024 -2.053", "H 0.185 2.657 -0.204", "H 1.295 -0.309 3.035", "H 2.897 2.016 -0.993", "H -0.738 0.839 3.887", "H -0.475 1.783 2.714"], "the products' complex": ["N 0.665 -2.617 0.319", "Si 1.275 -1.188 -0.386", "N -0.012 -1.307 -1.827", "N 2.568 -0.992 1.055", "N -1.091 -1.184 2.752", "O 0.570 0.269 0.074", "P 0.719 1.833 -0.073", "O -0.662 2.432 -0.020", "O 1.599 2.174 -1.237", "O 1.436 2.291 1.305", "O -2.750 -0.546 -1.034", "O -2.618 1.057 1.275", "O -2.066 1.872 -2.320", "O 1.186 0.181 3.406", "O 2.566 -1.100 -1.438", "O 0.375 1.125 -3.507", "H -0.039 -3.201 -0.123", "H 1.098 -3.085 1.110", "H 0.126 -0.544 -2.515", "H -0.982 -1.189 -1.479", "H 2.122 -0.738 1.955", "H 3.136 -1.831 1.210", "H -1.771 -0.527 2.358", "H -0.787 -1.796 1.990", "H 0.024 -2.190 -2.346", "H 3.230 -0.239 0.846", "H 0.915 1.527 -2.788", "H -2.757 -0.123 -0.146", "H -1.579 -1.762 3.438", "H -1.612 2.180 -1.496", "H -1.910 1.608 0.854", "H 0.322 -0.306 3.217", "H -2.652 0.229 -1.628", "H 1.150 0.974 2.843", "H 2.404 2.191 1.284", "H 2.387 -1.123 -2.388", "H -2.656 2.593 -2.586", "H -0.534 1.419 -3.281", "H -3.395 1.634 1.325"], "intermediate 2": ["N 0.080 1.332 -2.609", "Si -0.817 0.364 -1.163", "N -2.325 0.728 -1.844", "N -1.674 -0.616 0.266", "N 0.082 -1.156 -1.717", "O 2.052 2.377 0.840", "P 1.078 1.255 1.153", "O 1.734 -0.126 1.142", "O 0.233 1.495 2.403", "O 0.026 1.273 -0.090", "O 2.833 -0.746 -1.221", "O -0.650 -0.533 3.958", "O 2.803 2.009 -1.720", "O -2.427 1.644 1.944", "O -0.306 -3.576 -0.227", "O 0.426 -2.250 2.025", "H -0.307 2.278 -2.687", "H 1.089 1.471 -2.420", "H -2.453 1.298 -2.675", "H -3.213 0.442 -1.441", "H -2.379 -1.291 -0.049", "H -1.020 -1.139 0.864", "H -0.106 -1.362 -2.706", "H 1.126 -1.034 -1.636", "H -2.146 0.067 0.889", "H 2.592 2.236 -0.770", "H -0.135 -0.531 4.778", "H 2.995 0.159 -1.564", "H -0.139 -2.034 -1.194", "H -2.866 1.480 2.791", "H -0.282 0.217 3.417", "H 3.432 2.676 -2.030", "H -0.010 0.911 -3.541", "H 2.538 -0.567 -0.287", "H -1.456 1.661 2.157", "H -1.222 -3.886 -0.174", "H -0.112 -3.188 0.663", "H -0.044 -1.855 2.792", "H 0.968 -1.482 1.685"], "saddle 3": ["N 0.149 0.474 -2.612", "Si -0.617 -0.147 -1.117", "N -2.097 -1.013 -1.038", "N -1.566 1.558 -0.938", "N 0.416 -1.786 -1.246", "O 1.601 2.248 0.431", "P 1.258 0.948 1.181", "O 2.449 0.003 1.285", "O 0.559 1.215 2.507", "O 0.171 0.182 0.287", "O 3.198 -0.810 -1.194", "O -0.474 -1.158 3.340", "O 2.058 2.000 -1.962", "O -2.152 1.716 1.953", "O -2.808 -1.041 1.838", "O 1.302 -2.534 1.604", "H 0.547 -0.238 -3.230", "H -0.470 1.046 -3.193", "H -2.138 -1.995 -1.306", "H -2.982 -0.556 -1.251", "H -2.344 1.704 -1.590", "H -1.936 1.652 0.027", "H 0.131 -2.436 -1.985", "H 1.418 -1.561 -1.391", "H -0.931 2.353 -1.060", "H 1.892 2.156 -0.882", "H -0.503 -1.233 4.305", "H 3.189 0.008 -1.716", "H 0.397 -2.293 -0.349", "H -2.507 0.800 1.971", "H -0.083 -0.264 3.142", "H 1.973 2.856 -2.413", "H 1.186 1.314 -2.303", "H 2.989 -0.505 -0.270", "H -1.201 1.600 2.188", "H -1.997 -1.194 2.375", "H -2.518 -1.121 0.902", "H 0.632 -2.247 2.259", "H 1.808 -1.700 1.454"]}, "run_times": ["search by a learned potential (OrbMol-v2) plus a model of solvation (39 atoms): 1,018 s on 32 vCPUs (AMD EPYC).", "convergence of saddles, with the descents to their ends, by B3LYP-D4 in C-PCM water, in PySCF, 8 runs (39 atoms): 943 to 2,263 s each on 16 vCPUs (AMD EPYC, Intel Xeon).", "relaxation of the lowest candidates by B3LYP-D4 in C-PCM water, in PySCF, 6 runs (39 atoms): 124 to 1,185 s each on 16 vCPUs (AMD EPYC, Intel Xeon).", "vibrations by B3LYP-D4 in C-PCM water, in PySCF, 14 runs (39 atoms): 867 to 1,793 s each on 32 vCPUs (AMD EPYC, Intel Xeon).", "def2-TZVPD single points in PySCF, in four functionals in SMD water, and in ωB97M-V also in C-PCM and a vacuum, 11 runs (39 atoms): 1,483 to 2,373 s each on 8 vCPUs (AMD EPYC, Intel Xeon).", "search by a learned potential (OrbMol-v2) plus a model of solvation, 7 runs (13 to 26 atoms): 94 to 1,265 s each on 16 vCPUs (AMD EPYC, Intel Xeon).", "relaxation of the lowest candidates by B3LYP-D4 in C-PCM water, in PySCF, 3 runs (4 to 13 atoms): 19 to 85 s each on 4 vCPUs (AMD EPYC, Intel Xeon).", "vibrations by B3LYP-D4 in C-PCM water, in PySCF, 3 runs (4 to 13 atoms): 12 to 189 s each on 4 vCPUs (AMD EPYC).", "relaxation of the lowest candidates by B3LYP-D4 in C-PCM water, in PySCF, 3 runs (17 to 26 atoms): 192 to 778 s each on 8 vCPUs (AMD EPYC, Intel Xeon).", "vibrations by B3LYP-D4 in C-PCM water, in PySCF, 3 runs (17 to 26 atoms): 262 to 778 s each on 16 vCPUs (AMD EPYC, Intel Xeon).", "def2-TZVPD single points in PySCF, in four functionals in SMD water, and in ωB97M-V also in C-PCM and a vacuum, 6 runs (4 to 26 atoms): 14 to 909 s each on 4 vCPUs (AMD EPYC).", "search by a learned potential (OrbMol-v2) plus a model of solvation, 2 runs (4 to 8 atoms): 14 to 161 s each on 4 vCPUs (AMD EPYC)."]}